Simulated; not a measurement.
{"property": "binding energies and charge levels of a defect pair", "host": "diamond", "formula": "C", "space_group": "Fd-3m", "defect": "B on a site of C next to a vacancy of C", "symbol": "B_C–v_C", "method": "The defects' values and the gaps are calculated by DFT, and not measured. The main ones are the hybrid HSE06's, with r²SCAN's beside them where those were obtained. The program is the DFT code, a plane-wave PAW code, at 420 eV, with one mean-value k-point in each supercell. In every functional the cell is held at r²SCAN's lattice, and the host's sites and the distances between them are r²SCAN's. At each charge r²SCAN relaxed many starts in the small cell (sites, bonds made or broken, spins and random moves), and the best of those in the main cell. HSE06 then relaxed the best few at the charges that might be stable, with further starts where a carrier might settle on one atom. In the main cell the lowest states' energies add r²SCAN's change from that k-point to a 2×2×2 mesh. Charged cells have Kumagai and Oba's correction (Phys. Rev. B 89, 195205), by our own code, with the static permittivity. Band edges are the perfect crystal's in the same functional, a hybrid's from a coarse mesh plus r²SCAN's change to a fine one, and they aren't shifted to the measured gap. As a check of the size, r²SCAN's lowest structures were relaxed again in the large cell. There is no spin–orbit coupling, dispersion term or vibrational energy. Each run's spin is collinear and fixed. Open shells with no net spin were tried only on dangling bonds in a covalent crystal, or where some moments had turned over by themselves. Holes on separate anions were mostly tried only with parallel spins, so their net spin is undecided.", "known_error": "Against 60 measured levels of pairs, most of them in Si and none a deep one in an oxide, this method's HSE06 missed by 0.09 eV on average and by at most 0.42, so close levels or spins may be in the wrong order, and 14 of the 60 came out metastable or at or beyond a band's edge. Against 18 measured binding energies HSE06 missed by 0.21 eV on average and by at most 0.74, nearly always binding too strongly. Other functionals' values weren't checked against measurements. Levels in wide-gap oxides and nitrides are probably less sure, since they move with the share of exact exchange. The large cell moved about 95% of r²SCAN's levels and bindings by 0.09 eV or less, though it tends to move a layered host's further. Searching 61 defects again, with three times the random moves, found a lower state in HSE06 for 5 of them, by 0.2 to 0.5 eV, and at 7 of 183 stable charges.", "definitions": "The two parts are nearest neighbours of their kinds of site, and an interstitial lies beside its partner or on an atom beside it. A binding energy is the separate parts' energy less the pair's, so it's positive where they attract. At a fixed charge the parts share it in the cheapest way that their counted states allow, which may leave a hole (h⁺) or an electron (e⁻) to the crystal. At a given Fermi level each has its own stable charge, and electrons come and go at that level. A neutral defect is the lowest of its neutral state and its charged ones with their carriers given to the crystal, at the band's edge or self-trapped. Each charge has the lowest sites, shape and spin that were found for it, so a level may join states on unlike sites. Levels are thermodynamic. Stable charges, structures and unlabelled values are HSE06's. A level at or just beyond an edge is of a localised state, and may lie inside the real gap, above all where HSE06's is too narrow. Another functional's values are for the same charges, from its own valence band, and may lie outside its own gap. They're left out where no such state was obtained in it, or its lowest isn't counted. A state isn't counted if a carrier has over 30% of its weight spread on the far half of the atoms, so shallow, hydrogen-like levels are missing, and such a donor or acceptor shows as charged across the gap. Nor is one in which the host breaks down at an extreme charge, by joining its anions with more holes than the parts bring or by further atoms leaving their sites, though most that have a milder charge's shape do count, as do most pairs with v_O at +2. Such states weren't searched in full. A state's energy is its cell's less the perfect cell's, with its electrons exchanged at the valence band's top and no reservoir for its atoms. Its nearest atoms are in Å from its middle. An atom's moment is the spin in its share of the cell, which can be a neighbour's dangling bond's. A small v is a vacancy.", "notes_with_values_in_HSE06_unless_they_name_another_method": ["Some of these results are doubtful; see the notes after them."], "band_gap_eV": {"HSE06": 5.3, "r2SCAN": 4.36}, "binding_energies": {"at_fixed_charge": [{"reaction": "B_C(-1) + v_C(+2) → B_C–v_C(+1)", "binding_eV": {"HSE06": 3.07, "r2SCAN": 2.81, "r2SCAN_in_the_large_cell": 2.79}}, {"reaction": "B_C(-1) + v_C(+1) → B_C–v_C(0)", "binding_eV": {"HSE06": 2.49, "r2SCAN": 2.21, "r2SCAN_in_the_large_cell": 2.21}}, {"reaction": "B_C(-1) + v_C(0) → B_C–v_C(-1)", "binding_eV": {"HSE06": 1.4, "r2SCAN": 1.21, "r2SCAN_in_the_large_cell": 1.21}}, {"reaction": "B_C(-1) + v_C(-1) → B_C–v_C(-2)", "binding_eV": {"HSE06": -0.66, "r2SCAN": -0.77, "r2SCAN_in_the_large_cell": -0.77}}, {"reaction": "B_C(-1) + v_C(-2) → B_C–v_C(-3)", "binding_eV": {"HSE06": -1.0, "r2SCAN": -1.14, "r2SCAN_in_the_large_cell": -1.17}}], "by_fermi_level_in_HSE06": [{"fermi_level": "the valence band's top", "reaction": "B_C(-1) + v_C(+2) → B_C–v_C(+1)", "binding_eV": {"HSE06": 3.07}}, {"fermi_level": "mid-gap", "reaction": "B_C(-1) + v_C(-1) → B_C–v_C(-1) + e⁻", "binding_eV": {"HSE06": 1.0}}, {"fermi_level": "the conduction band's bottom", "reaction": "B_C(-1) + v_C(-2) → B_C–v_C(-3)", "binding_eV": {"HSE06": -1.0}}], "between_neutral_defects_in_HSE06": {"binding_eV": {"HSE06": 3.24}, "with_their_carriers_in_the_crystal": ["B_C(-1)"]}}, "stable_charges_in_HSE06": [1, 0, -1, -2, -3], "charge_transition_levels": [{"transition": "(+1/0)", "above_valence_band_eV": {"HSE06": 0.87, "r2SCAN": 0.47, "r2SCAN_in_the_large_cell": 0.46}, "below_conduction_band_in_HSE06_eV": 4.43}, {"transition": "(0/-1)", "above_valence_band_eV": {"HSE06": 1.83, "r2SCAN": 1.38, "r2SCAN_in_the_large_cell": 1.39}, "below_conduction_band_in_HSE06_eV": 3.47}, {"transition": "(-1/-2)", "above_valence_band_eV": {"HSE06": 4.31, "r2SCAN": 3.77, "r2SCAN_in_the_large_cell": 3.77}, "below_conduction_band_in_HSE06_eV": 1.0}, {"transition": "(-2/-3)", "above_valence_band_eV": {"HSE06": 5.12, "r2SCAN": 4.58, "r2SCAN_in_the_large_cell": 4.6}, "below_conduction_band_in_HSE06_eV": 0.18}], "parts_alone": {"B_C": {"stable_charges_in_HSE06": [-1], "charge_transition_levels": []}, "v_C": {"stable_charges_in_HSE06": [2, 1, 0, -1, -2], "charge_transition_levels": [{"transition": "(+2/+1)", "above_valence_band_eV": {"HSE06": 0.28, "r2SCAN": -0.13, "r2SCAN_in_the_large_cell": -0.12}, "below_conduction_band_in_HSE06_eV": 5.02}, {"transition": "(+1/0)", "above_valence_band_eV": {"HSE06": 0.75, "r2SCAN": 0.38, "r2SCAN_in_the_large_cell": 0.4}, "below_conduction_band_in_HSE06_eV": 4.55}, {"transition": "(0/-1)", "above_valence_band_eV": {"HSE06": 2.24, "r2SCAN": 1.79, "r2SCAN_in_the_large_cell": 1.8}, "below_conduction_band_in_HSE06_eV": 3.06}, {"transition": "(-1/-2)", "above_valence_band_eV": {"HSE06": 4.79, "r2SCAN": 4.21, "r2SCAN_in_the_large_cell": 4.19}, "below_conduction_band_in_HSE06_eV": 0.52}]}}, "states": [{"method": "HSE06, with r²SCAN's change to the finer mesh in its energy", "charge": 1, "stable_for_fermi_levels_eV": [0.0, 0.87], "net_spin_μB": 0, "structure": "One B lies on a 4-fold site of C, with 3 C at 1.55 Å. A 4-fold site of C is empty, 1.67 Å from the B.", "energy_eV": {"HSE06": 350.68}, "of_which_Kumagai_Oba_correction_eV": 0.158, "nearest_atoms": ["B 0.48 -0.48 0.48", "C 1.31 0.53 1.31", "C -0.53 -1.31 1.31", "C 1.31 -1.31 -0.53", "C -1.44 1.44 0.48", "C 0.48 1.45 -1.45", "C -1.45 -0.48 -1.45"]}, {"method": "HSE06, with r²SCAN's change to the finer mesh in its energy", "charge": 0, "stable_for_fermi_levels_eV": [0.87, 1.83], "net_spin_μB": 1, "structure": "One B lies on a 4-fold site of C, with 3 C at 1.55 Å. A 4-fold site of C is empty, 1.65 Å from the B. Its largest moments, in μB, are 0.55 on C, 0.47 on C and -0.25 on C.", "energy_eV": {"HSE06": 351.55}, "of_which_Kumagai_Oba_correction_eV": 0, "nearest_atoms": ["B 0.47 0.48 0.48", "C -0.52 1.32 1.31", "C 1.32 -0.52 1.31", "C 1.31 1.31 -0.53", "C -1.42 -1.41 0.46", "C -1.45 0.49 -1.41", "C 0.50 -1.45 -1.42"]}, {"method": "HSE06, with r²SCAN's change to the finer mesh in its energy", "charge": -1, "stable_for_fermi_levels_eV": [1.83, 4.31], "net_spin_μB": 2, "structure": "One B lies on a 4-fold site of C, with 3 C at 1.57 Å. A 4-fold site of C is empty, 1.55 Å from the B. Its largest moments, in μB, are 0.54 on C, 0.53 on C and 0.53 on C.", "energy_eV": {"HSE06": 353.385}, "of_which_Kumagai_Oba_correction_eV": 0.406, "nearest_atoms": ["B -0.45 -0.45 -0.45", "C -1.33 0.50 -1.33", "C 0.50 -1.33 -1.33", "C -1.33 -1.33 0.50", "C 1.38 1.38 -0.52", "C 1.38 -0.52 1.38", "C -0.52 1.38 1.38"]}, {"method": "HSE06, with r²SCAN's change to the finer mesh in its energy", "charge": -2, "stable_for_fermi_levels_eV": [4.31, 5.12], "net_spin_μB": 1, "structure": "One B lies on a 4-fold site of C, with 3 C at 1.58 to 1.62 Å. A 4-fold site of C is empty, 1.44 Å from the B. Its largest moments, in μB, are 0.41 on C and 0.41 on C.", "energy_eV": {"HSE06": 357.693}, "of_which_Kumagai_Oba_correction_eV": 1.411, "nearest_atoms": ["B -0.43 -0.41 -0.41", "C -1.35 0.46 -1.36", "C -1.35 -1.36 0.46", "C -0.57 1.30 1.30", "C 0.48 -1.35 -1.35", "C 1.38 1.31 -0.56", "C 1.39 -0.56 1.31"]}, {"method": "HSE06, with r²SCAN's change to the finer mesh in its energy", "charge": -3, "stable_for_fermi_levels_eV": [5.12, 5.3], "net_spin_μB": 0, "structure": "One B lies on a 4-fold site of C, with 3 C at 1.63 Å. A 4-fold site of C is empty, 1.31 Å from the B.", "energy_eV": {"HSE06": 362.818}, "of_which_Kumagai_Oba_correction_eV": 3.007, "nearest_atoms": ["B -0.38 -0.38 -0.38", "C 1.28 1.28 -0.62", "C 1.28 -0.62 1.29", "C -0.62 1.29 1.29", "C 0.43 -1.38 -1.38", "C -1.38 0.44 -1.38", "C -1.38 -1.38 0.44"]}], "search": {"charges_tried": [-5, -4, -3, -2, -1, 0, 1, 2, 3], "r2SCAN_relaxations_in_the_small_cell": 340, "r2SCAN_relaxations_in_the_main_cell": 61, "HSE06_relaxations": 7}, "host_crystal": {"lattice": "relaxed in r²SCAN", "primitive_cell_Å": ["0.0000 1.7800 -1.7800", "-1.7800 -1.7800 0.0000", "0.0000 1.7800 1.7800"], "atoms_Å": ["C -1.3350 0.4450 -1.3350", "C -0.4450 1.3350 1.3350"], "static_permittivity_in_r2SCAN_xx_yy_zz": [5.8, 5.8, 5.8], "supercells": {"small": {"atoms": 96, "nearest_image_Å": 8.7}, "main": {"atoms": 216, "nearest_image_Å": 10.7, "matrix": [[-3, 0, 3], [-3, 0, -3], [-3, -6, -3]], "k_point": [0.23, -0.23, -0.25]}, "large": {"atoms": 512, "nearest_image_Å": 14.2}}}, "notes_on_the_results": {"notes_with_values_in_HSE06_unless_they_name_another_method": ["B_C–v_C(-3) has a charge correction of 3.0 eV, so its energy is less sure.", "B_C(0) has a state whose carrier is too diffuse for this cell (32% of it is on the far half of the atoms), which isn't counted. As the cell gives it, it would be stable by up to 0.30 eV, so a level near that band may be missing.", "v_C(0) has another spin within 0.1 eV, so its spin is undecided."]}, "run_times": ["search of many r²SCAN relaxations, four at a time, in the small cell, 14 runs (95 to 96 atoms): 173 to 682 s each on 16 vCPUs (AMD EPYC).", "r²SCAN relaxation, in the main cell, 65 runs: 29 to 245 s each on 8 vCPUs (AMD EPYC).", "HSE06 band edges, in the primitive cell (2 atoms): 8 s on 32 vCPUs (AMD EPYC).", "r²SCAN band edges, in the primitive cell, 2 runs (2 atoms): 6 to 27 s each on 32 vCPUs (AMD EPYC).", "HSE06 relaxation, in the main cell, 8 runs: 4 to 14 s each on one H100.", "r²SCAN single point, in the main cell on 2×2×2 k-points, 16 runs: 36 to 117 s each on 16 vCPUs (AMD EPYC).", "r²SCAN single point, in the main cell, 5 runs: 23 to 54 s each on 8 vCPUs (AMD EPYC).", "r²SCAN relaxation, in the large cell: 44 s on 32 vCPUs (AMD EPYC).", "r²SCAN relaxation, in the large cell, 5 runs: 5 to 8 s each on one H100."]}